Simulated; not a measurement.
{"property": "capture of carriers at a defect's level", "host": "Hf₀.₅Zr₀.₅O₂ in hafnia's polar orthorhombic form, with Hf and Zr in alternate (001) planes", "formula": "HfZrO4", "space_group": "Pc", "defect": "Mg on a site of Hf next to Y on a site of Zr", "symbol": "Mg_Hf–Y_Zr", "level": "(0/-1)", "method": "Every value is calculated by DFT, and not measured, in our plane-wave PAW DFT code. Each is under its method's name: the screened hybrid HSE06; DD-r²SCAN, which is r²SCAN with a share of 1/ε∞ = 0.205 of unscreened exact exchange; the middle-range hybrid HISS; or plain r²SCAN, whose gap is too narrow. The cell has 144 sites, on r²SCAN's lattice, with one mean-value k-point and smooth cutoffs centred on 510 eV (HSE06 and HISS) and 540 eV (DD-r²SCAN and r²SCAN). Each charge's start came from a search of many sites, shapes and spins in r²SCAN and HSE06, on an earlier build. HSE06 relaxed those starts. To find two states that a downhill path joins, one charge's structure is then given the other charge and relaxed. Each method relaxed both states at those spins, and followed each along the line through the minima, with closed shells kept unpolarised. Lower electronic states were searched for at both minima's structures, and not at the other points. The points take a looser SCF tolerance than the default, which moved a test's energy by under 0.2 meV. Where the carrier leaves its orbital on the defect, the difference of the two curves is extended as a straight line. Levels have Kumagai and Oba's correction (Phys. Rev. B 89, 195205), and count from that method's own band edges. The ions beyond the cell are added, as a second vibration that a point charge displaces, to the relaxation energies, Huang–Rhys factors, light, barriers and cross-sections. Cross-sections follow Alkauskas, Yan and Van de Walle (Phys. Rev. B 90, 075202), on each method's anharmonic curves. All take HSE06's electron–phonon coupling with the bands within 26 meV of the edge, uncorrected for the cell's charge, and a point charge's Sommerfeld factor at HSE06's harmonic mean mass. That analysis is by our own code. There is no spin–orbit coupling, dispersion term, vibrational entropy or narrowing of the gap by vibrations.", "lab_check": {"result": "This kind missed most of the marks that were set before it was compared with measurements. Only its levels passed. The figures are HSE06's, mostly for Si, Ge and GaN, and no gate oxide or silicon nitride was checked.", "levels": "Passed in HSE06 and DD-r²SCAN, and missed in the other two. 55 of 57 were found, and missed by 0.13 eV on average (10% of the gap), and by up to 0.67. DD-r²SCAN's missed by 0.13, HISS's by 0.18 and r²SCAN's by 0.28. Differences within a host missed by 0.14 eV, which is 90% of their mean size, though those over 0.2 eV had the right sign in 93% of pairs. The only three in oxides (Ga₂O₃ and ZnO) were all about 0.4 eV too shallow (34 to 71% of their depth). HSE06's gaps of GaN and AlN are 8% too narrow, and the other hybrids' 5 to 16% too wide. Oxides' gaps may be further off.", "relaxation_energies": "Missed. 20 were too large by 0.17 eV on average (53% of the measured mean), as an offset and not a factor, and the other hybrids' were larger still. In GaN about 0.07 eV of that comes from how the measured ones are defined. Changes within a host were good to 28%, and those over 0.1 eV had the right sign in 96% of pairs. Ten phonon energies were 37% too low, largely as they leave out the ions beyond the cell.", "light": "Missed. All 16 energies were too low, by 0.45 eV on average (17%; DD-r²SCAN's missed by 12% and HISS's by 11%) and by up to 1.3 in ZnO, though changes over 0.2 eV within a host all had the right sign. Ten widths in GaN were within 11% on average, but their order was unreliable.", "cross_sections": "Missed badly. 30 of 44 got a value. The 16 that release under three times their relaxation energy were off by a median factor of 10, and by up to 10⁵. The other 14 were off by a median factor of about 6,000, and by up to 10¹⁰ or more, nearly all too low, as were all 7 at attractive centres.", "barriers": "Missed. The cross-sections' own had a value for only 11, which missed by 0.02 eV on average, or as much as their size. Of the 16 classical barriers on the curves, 8 were under 0.1 eV, and the rest were 0.12 to 2.3 eV. So a high barrier or a small cross-section here doesn't show that the real capture is slow."}, "known_error": "A random sample, of 69 levels of 25 defects, was repeated in HSE06 in a cell about twice as large, at one k-point. In gaps over 2 eV the levels moved by 0.3% of the gap on average, the relaxation energies by 1.5% of their mean and the barriers by 5% of theirs. In narrower gaps those were 1.3%, 7% and 27%, the last mostly in a few cases. Cross-sections typically moved under twofold, but at worst by over 10⁵ (in Ge). By the later, fuller set of those repeats, about one in nine distances between the minima, and one in seven Huang–Rhys factors, moved by 10% or more. Searching 26 crossings in all coordinates changed their barriers by about 20% of their mean, and lowered 5 by over 0.1 eV. In a small cell, VASP's HSE06 repeated 172 sums of the two relaxation energies to 0.3% of their mean in the wider gaps, and to 0.5% in the narrower. In one more it ended in another electronic state, and was 55% higher. A barrier that rests on an extended curve is rough. Searching 61 defects again, with three times the random moves, found a lower state at 7 of their 183 stable charges (4%).", "definitions": "Q is the mass-weighted distance along the straight line from the higher charge's minimum (x = 0) to the lower's (x = 1). A charge's relaxation energy is its energy at the other's structure above its own minimum. Its phonon energy is from the cell's curvature along Q about that minimum, and its Huang–Rhys factor counts the phonons in its relaxation. A barrier on the curves is the least classical energy at which the two states meet, with the carrier at its band's edge. Tunnelling or a crossing off the line can make a real activation energy far lower, and a repulsive centre's field adds to it. Marcus's is (released − λ)²/4λ, for the mean relaxation energy λ, where the two are within twofold. A capture is inverted if it releases more than the final charge's relaxation energy. Light's energies are vertical ones, between the level and that band's edge. They're given where they lie in the gap and both charges keep the carrier on the defect, and don't show that it glows. A width is at half height, for a Gaussian. It takes one vibration along the line for all those in the cell, and so is narrower than they would give wherever soft and stiff ones both take part. A cross-section is for direct capture by many phonons alone, into one final structure, and is the coefficient over √(3kT/m), with the density-of-states mass. It leaves out capture through excited or hydrogen-like states, other vibrations, Auger capture and light, so a real one can be far larger. The carrier is taken to be in its band, though many oxides trap holes by themselves. A host's atom between the sites, with an empty site beside it, has sometimes just swung aside by about 1 Å, with its bonds whole. A small v is a vacancy.", "notes_with_values_in_HSE06_unless_they_name_another_method": ["In this host HSE06 traps a hole with no defect, about 0.35 eV from its band's edge. So a defect binds one only by as much as its level is deeper than that.", "Some of these results are doubtful; see the notes after them."], "band_gap_eV": {"HSE06": 5.62, "DD-r²SCAN": 6.33, "HISS": 6.49, "r²SCAN": 4.47}, "level_above_valence_band_eV": {"HSE06": 1.32, "DD-r²SCAN": 1.69, "HISS": 1.79, "r²SCAN": 0.69}, "distance_between_the_minima_u½Å": {"HSE06": 3.2, "DD-r²SCAN": 3.59, "HISS": 3.67, "r²SCAN": 3.12}, "longest_move_of_an_atom_Å": {"HSE06": 0.28, "DD-r²SCAN": 0.38, "HISS": 0.39, "r²SCAN": 0.27}, "part_of_each_relaxation_energy_from_ions_beyond_the_cell_eV": 0.29, "states": [{"charge": 0, "net_spin_μB": 1, "structure_in_HSE06": "One Mg lies 0.40 Å from a 7-fold site of Hf, with 7 O at 2.00 to 2.57 Å. One Y lies on a 7-fold site of Zr, with 8 O at 2.20 to 2.89 Å. One O lies between the sites, with 1 O at 1.41 Å, 1 Mg at 2.02 Å, 1 Y at 2.52 Å and 1 Hf at 2.69 Å. A 3-fold site of O is empty, 2.42 Å from the Mg, 2.02 Å from the Y and 1.57 Å from the O.", "relaxation_is_a_rough_one_from_an_extended_curve_in": "r²SCAN", "relaxation_energy_eV": {"HSE06": 1.23, "DD-r²SCAN": 1.32, "HISS": 1.5, "r²SCAN": 0.94}, "phonon_energy_meV": {"HSE06": 29, "DD-r²SCAN": 29, "HISS": 30, "r²SCAN": 26}, "Huang_Rhys_factor": {"HSE06": 36.0, "DD-r²SCAN": 39.0, "HISS": 44.0, "r²SCAN": 29.0}}, {"charge": -1, "net_spin_μB": 0, "structure_in_HSE06": "One Mg lies on a 7-fold site of Hf, with 7 O at 2.05 to 2.46 Å. One Y lies on a 7-fold site of Zr, with 8 O at 2.20 to 2.92 Å. One O lies between the sites, with 1 O at 1.46 Å, 1 Mg at 2.05 Å, 1 Y at 2.25 Å and 1 Hf at 2.61 Å. A 3-fold site of O is empty, 2.31 Å from the Mg, 2.04 Å from the Y and 1.42 Å from the O.", "relaxation_energy_eV": {"HSE06": 1.64, "DD-r²SCAN": 1.65, "HISS": 1.75, "r²SCAN": 1.38}, "phonon_energy_meV": {"HSE06": 35, "DD-r²SCAN": 30, "HISS": 30, "r²SCAN": 32}, "Huang_Rhys_factor": {"HSE06": 42.0, "DD-r²SCAN": 49.0, "HISS": 52.0, "r²SCAN": 37.0}}], "electron_capture": {"reaction": "Mg_Hf–Y_Zr(0) + e⁻ → Mg_Hf–Y_Zr(-1)", "centre": "neutral", "energy_released_eV": {"HSE06": 4.3, "DD-r²SCAN": 4.64, "HISS": 4.7, "r²SCAN": 3.77}, "Marcus's_barrier_eV": {"HSE06": 1.43, "DD-r²SCAN": 1.69, "HISS": 1.46, "r²SCAN": 1.47}, "emitted_light_eV": {"HSE06": 2.66, "DD-r²SCAN": 3.0, "HISS": 2.96, "r²SCAN": 2.4}, "its_width_at_0_K_eV": {"HSE06": 0.62, "DD-r²SCAN": 0.6, "HISS": 0.61, "r²SCAN": 0.57}, "absorbed_light_that_frees_the_carrier_eV": {"HSE06": 5.53, "DD-r²SCAN": 5.96, "HISS": 6.2}, "direct_multiphonon_cross_section_at_300_K_cm²": {"HSE06": "under 1e-24", "DD-r²SCAN": "under 1e-24", "HISS": "under 1e-24", "r²SCAN": "under 1e-24"}, "in_HSE06": {"coupling_eV_per_u½Å": 0.011, "coupling_taken_at": "Mg_Hf–Y_Zr(-1)", "Sommerfeld_factor_at_300_K": 1.0}}, "hole_capture": {"reaction": "Mg_Hf–Y_Zr(-1) + h⁺ → Mg_Hf–Y_Zr(0)", "centre": "attractive", "energy_released_eV": {"HSE06": 1.32, "DD-r²SCAN": 1.69, "HISS": 1.79, "r²SCAN": 0.69}, "barrier_rests_on_an_extended_curve_in": "HSE06, DD-r²SCAN, HISS and r²SCAN", "barrier_on_the_curves_eV": {"HSE06": 0.0, "DD-r²SCAN": 0.05, "HISS": 0.01, "r²SCAN": 0.02}, "Marcus's_barrier_eV": {"HSE06": 0.0, "DD-r²SCAN": 0.01, "HISS": 0.0, "r²SCAN": 0.05}, "emitted_light_eV": {"HSE06": 0.09, "DD-r²SCAN": 0.37, "HISS": 0.29}, "absorbed_light_that_frees_the_carrier_eV": {"HSE06": 2.96, "DD-r²SCAN": 3.33, "HISS": 3.54, "r²SCAN": 2.07}, "doubts_on_the_cross_section": "A value over 1.7e-14 cm² passes what s-wave scattering allows at 300 K, so it only shows that the capture is very fast.", "direct_multiphonon_cross_section_at_300_K_cm²": {"HSE06": 1.2e-13, "DD-r²SCAN": 5e-14, "HISS": 1e-13, "r²SCAN": 5.6e-14}, "its_range_among_the_hybrids_in_decades": 0.4, "in_HSE06": {"coupling_eV_per_u½Å": 0.019, "coupling_taken_at": "Mg_Hf–Y_Zr(0)", "Sommerfeld_factor_at_300_K": 9.0, "coefficient_at_300_K_cm³_per_s": 8.6e-07, "cross_section_cm²": {"150 K": 2.5e-13, "450 K": 7.1e-14}, "its_activation_energy_near_300_K_eV": -0.03}}, "agreement_between_methods": {"the_level_lies": {"in the gap's lower half": "HSE06, DD-r²SCAN, HISS and r²SCAN"}, "the_lower_barrier_on_the_curves_is": {"the hole's": "HSE06, DD-r²SCAN, HISS and r²SCAN"}, "the_electron's_capture_is": {"inverted": "HSE06, DD-r²SCAN, HISS and r²SCAN"}, "the_hole's_capture_is": {"inverted": "HSE06, DD-r²SCAN and HISS", "not inverted": "r²SCAN"}, "range_of_λ_among_the_hybrids_as_percent_of_its_mean": 12}, "atoms_in_HSE06": {"orbital_that_takes_the_carrier": "By Löwdin's projections at x = 0.5 and one k-point, which can make like atoms differ, it has 41% on O7 (mostly p) and 33% on O1 (mostly p), and 2% on the half of the atoms that is furthest from the defect.", "bonds_and_near_distances_that_change_most_Å_from_0_to_-1": ["O7–Zr1 3.288 → 2.999", "O1–O7 2.13 → 2.42", "Y1–O1 2.518 → 2.253", "Zr2–O7 2.117 → 1.957", "O14–Hf1 2.219 → 2.356", "O7–Mg1 2.571 → 2.460", "O6–Mg1 2.107 → 2.210"], "columns": "atom | place at x = 0, in Å from the defect's middle | move to x = 1, in Å | moments at x = 0 and 1, in μB | Bader charges likewise", "nearest_atoms": ["Mg1 | -0.18 -1.60 -1.25 | 0.09 0.15 0.00 | 0.00 0.00 | 1.76 1.77", "Y1 | -0.38 1.48 1.40 | -0.01 0.01 0.01 | 0.01 0.00 | 2.27 2.27", "O1 | 0.14 0.34 -0.79 | -0.05 0.12 0.24 | 0.36 0.00 | -0.57 -0.78", "O2 | -0.85 0.39 -1.80 | 0.01 0.04 0.13 | 0.04 0.00 | -0.73 -0.81", "O4 | 1.02 -2.65 -2.48 | 0.01 -0.01 0.01 | 0.00 0.00 | -1.44 -1.44", "O6 | -1.74 -2.29 -2.49 | 0.02 0.03 -0.01 | 0.00 0.00 | -1.41 -1.40", "O7 | 1.83 -0.17 -1.98 | -0.09 0.06 -0.24 | 0.49 0.00 | -1.03 -1.34", "O8 | 1.00 2.58 2.71 | 0.01 0.00 0.00 | 0.00 0.00 | -1.39 -1.40", "O9 | -2.21 0.44 0.60 | -0.09 0.05 0.07 | 0.01 0.00 | -1.37 -1.36", "O10 | -1.04 0.42 3.28 | 0.00 0.00 0.01 | 0.00 0.00 | -1.39 -1.39", "O11 | -1.53 2.90 0.05 | -0.01 0.03 0.01 | 0.00 0.00 | -1.40 -1.40", "O12 | -1.69 2.86 2.67 | -0.01 0.02 0.01 | 0.00 0.00 | -1.39 -1.39", "Hf1 | 2.52 1.54 -1.16 | -0.09 -0.11 -0.03 | -0.01 0.00 | 2.77 2.77", "Zr1 | -0.36 1.51 -3.77 | 0.04 -0.04 0.04 | 0.00 0.00 | 2.73 2.73", "Zr2 | 2.21 -1.26 -3.75 | 0.01 0.03 0.00 | 0.02 0.00 | 2.74 2.73", "O13 | 4.29 0.50 -1.88 | 0.01 -0.01 0.01 | 0.04 0.00 | -1.36 -1.38", "O14 | 3.83 2.82 0.10 | 0.00 -0.01 0.01 | 0.00 0.00 | -1.38 -1.38"]}, "curves_in_HSE06": {"columns": "x | Q in u½Å | the cell's energy in eV above its own minimum, of Mg_Hf–Y_Zr(0) | of Mg_Hf–Y_Zr(-1). Brackets mark a point that the curve leaves out, as one charge's electrons are changing their state there or before it, and a dash one that wasn't obtained.", "points": ["-1.66 | -5.30 | 2.578 | (6.908)", "-1.19 | -3.81 | 1.383 | 5.267", "-0.77 | -2.45 | 0.592 | 3.763", "-0.37 | -1.18 | 0.140 | 2.421", "0.00 | 0.00 | 0.000 | 1.358", "0.25 | 0.80 | 0.064 | 0.786", "0.50 | 1.60 | 0.254 | 0.359", "0.75 | 2.40 | 0.558 | 0.092", "1.00 | 3.20 | 0.944 | 0.000", "1.31 | 4.20 | (1.398) | 0.149", "1.62 | 5.18 | – | 0.611", "1.93 | 6.17 | – | 1.413", "2.24 | 7.17 | – | 2.616"]}, "host_crystal": {"primitive_cell_Å": ["0.0000 5.0511 0.0000", "-0.0077 0.0000 5.0781", "5.2654 0.0000 -0.0080"], "supercell_matrix": [[-2, 1, -1], [1, -2, -1], [-1, -2, 1]], "nearest_image_Å": 12.5, "means_over_directions_in_r²SCAN": {"optical_permittivity": 4.88, "static_permittivity": 23.6, "mean_longitudinal_optical_phonon_meV": 83}, "masses_of_one_band_and_valley_in_HSE06": {"electron": {"density_of_states": 1.8, "harmonic_mean": 1.8}, "hole": {"density_of_states": 2.5, "harmonic_mean": 1.7}}}, "notes_on_the_results": {"notes_with_values_in_HSE06_unless_they_name_another_method": ["The search for starts, in HSE06 or r²SCAN, met a state well under its own lowest Mg_Hf–Y_Zr(0), at this charge or another, in which the host had rearranged further or another defect had formed. That state wasn't taken as a start.", "This Mg_Hf–Y_Zr(-1) lies 0.42 eV above the lowest that was found at that charge, and so is metastable. The level between the two charges' lowest states is at 0.90 eV from the valence band's edge.", "In HISS the carrier changes its orbital on the defect between the minima. The curves keep to one orbital, so barriers beyond that change are less sure."]}, "run_times": ["HSE06 relaxation and search for lower electronic states in our DFT code, 4 runs (144 atoms): 30 to 50 s each on one H100.", "HSE06 in our DFT code: both charges' relaxations, the points of both curves, and the searches for lower electronic states (144 atoms): 216 s on one H100.", "HSE06 relaxation of the perfect supercell, and band edges in the primitive cell, in our DFT code (144 atoms): 24 s on one H200.", "HSE06 electron–phonon couplings with the band edges in our DFT code (144 atoms): 152 s on one H100.", "DD-r²SCAN in our DFT code: both charges' relaxations, the points of both curves, and the searches for lower electronic states (144 atoms): 309 s on one H100.", "DD-r²SCAN relaxation of the perfect supercell, and band edges in the primitive cell, in our DFT code (144 atoms): 24 s on one H200.", "HISS in our DFT code: both charges' relaxations, the points of both curves, and the searches for lower electronic states (144 atoms): 290 s on one H100.", "HISS relaxation of the perfect supercell, and band edges in the primitive cell, in our DFT code (144 atoms): 34 s on one H200.", "r²SCAN in our DFT code: both charges' relaxations, the points of both curves, and the searches for lower electronic states (144 atoms): 897 s on 32 vCPUs (Intel Xeon 6975P-C).", "r²SCAN relaxation of the perfect supercell, and band edges in the primitive cell, in our DFT code (144 atoms): 17 s on 32 vCPUs (AMD EPYC)."]}